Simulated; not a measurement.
{"formula": "GeS", "space_group": "P3m1", "property": "electric field gradients and quadrupole couplings", "method": {"name": "r²SCAN+rVV10", "program": "dft", "known_error": "In our tests on 74 crystals, 83 quadrupole couplings of various elements lay typically 10% from the measured ones, and within 25% four times in five, though small ones can be far off."}, "notes": ["The gradients are for atoms at rest. Vzz is the tensor's principal value of largest size. A coupling is the size of eQVzz/h, for the isotope's tabulated quadrupole moment Q (Stone, IAEA, INDC(NDS)-0833, 2021)."], "caution": "The crystal's structure or ground state is in some doubt; see the notes after the results.", "values": {"sites": {"Ge": {"Vzz_1e21_V_per_m2": -10.1, "asymmetry": 0.0, "isotope": "73Ge", "quadrupole_coupling_size_MHz": 47.9, "highest_NQR_line_MHz": 7.98}, "S": {"Vzz_1e21_V_per_m2": -3.62, "asymmetry": 0.0, "Vzz_axis": "along c", "isotope": "33S", "quadrupole_coupling_size_MHz": 6.07, "highest_NQR_line_MHz": 3.04}}}, "structure": {"cell": {"a": 3.469, "c": 4.555}, "sites": [["Ge", "1a", 0, 0, 0], ["S", "1b", "1/3", "2/3", 0.2957]], "relaxed_in": "r²SCAN+rVV10", "starting_structure": "a calculated one from the Alexandria database"}, "ground_state": {"method": "r²SCAN+rVV10", "program": "dft", "energy_above_hull_meV_per_atom": 86, "magnetic_order": "none"}, "notes_on_the_results": {"notes": ["By Löwdin's projections, S's p orbital along the axis of Vzz holds 1.55 electrons, and the two across it 1.41 each on average. These counts move charge from anions to cations, so they compare only between sites with like neighbours, and to about 0.03 electron. In our tests an imbalance of under 0.2 electron followed the gradient poorly.", "The remaining notes are on the crystal's structure and ground state.", "Another structure of this formula, a measured one (COD 2107064) in space group Pnma, lies 66 meV per atom below the crystal.", "At its size, the gap in r²SCAN+rVV10 is typically 20 to 40% too narrow, by our tests, and can be under half the real one."]}, "run_times": {"this_property": ["r²SCAN+rVV10 single point with electric field gradients (2 atoms, 864 k-points): 3 s on 4 vCPUs (AMD EPYC).", "r²SCAN+rVV10 single point (2 atoms, 864 k-points): 4 s on 4 vCPUs (AMD EPYC).", "Together these used 28 vCPU-seconds."]}}